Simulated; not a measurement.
{"material": "amorphous Zr₅₈Ta₃₆Ti₆ oxide", "nominal_atomic_percent": {"O": 68.55, "Ta": 11.32, "Ti": 1.89, "Zr": 18.24}, "how_its_cells_were_made": "The learned potential PET-MAD-S 1.6 cooled 6 melts of about 101 atoms (starting temperature 4000 to 4500 K) at 89 to 99 K/ps, with its pressure corrected to DFT's, to 45% of their starting temperature, and then to 300 K in a few ps. VASP, in r²SCAN+rVV10 without spin, then relaxed each glass's atoms and volume at 0 K. Springs kept the hot anions from pairing. So fast a quench leaves more disorder than a real glass has, and the composition may really crystallise or unmix.", "cell": "Number 5 of 6. One cell's values scatter about the glass's.", "atoms_in_the_cell": {"O": 70, "Ta": 12, "Ti": 1, "Zr": 19}, "structure": {"method": "A learned potential's quench, last relaxed in r²SCAN+rVV10 by our DFT code.", "cubic_cell_side_angstrom": 10.772, "positions_angstrom": {"O": [[7.01, 2.18, 4.79], [9.72, 4.97, 0.29], [10.35, 5.03, 3.08], [8.29, 8.76, 0.51], [3.02, 6.96, 2.96], [7.97, 0.7, 1.52], [2.18, 8.56, 10.25], [7.69, 8.07, 7.39], [7.68, 1.03, 9.19], [5.64, 7.06, 4.19], [6.01, 8.13, 1.93], [0.75, 0.07, 1.72], [3.1, 2.34, 7.86], [10.35, 8.73, 6.03], [3.93, 7.52, 8.88], [9.73, 6.19, 6.76], [5.34, 9.51, 8.6], [10.44, 8.66, 9.77], [3.61, 8.03, 5.2], [10.45, 2.87, 1.23], [7.94, 4.65, 8.02], [10.6, 7.79, 2.22], [5.96, 4.45, 5.81], [2.78, 6.78, 6.89], [4.13, 2.2, 5.49], [5.25, 2.29, 3.07], [4.43, 2.05, 0.65], [5.5, 6.9, 6.87], [9.05, 2.53, 3.1], [4.64, 4.72, 3.67], [5.99, 1.3, 7.02], [10.17, 2.91, 9.32], [9.14, 3.89, 5.45], [4.14, 7.11, 0.53], [5.5, 9.67, 6.09], [0.56, 5.14, 8.78], [3.12, 0.03, 9.97], [7.46, 4.73, 3.3], [1.32, 9.22, 4.3], [3.52, 4.43, 6.55], [7.61, 3.26, 0.76], [8.16, 8.95, 3.18], [8.87, 6.82, 9.13], [2.66, 9.45, 7.0], [9.52, 1.98, 7.06], [1.99, 4.54, 1.54], [10.04, 0.26, 3.71], [8.2, 6.18, 1.54], [0.92, 6.67, 4.69], [1.27, 1.55, 5.24], [8.95, 6.92, 4.41], [5.77, 10.57, 0.47], [0.71, 4.2, 6.21], [5.93, 10.41, 3.18], [6.38, 6.78, 9.87], [5.46, 4.93, 8.53], [7.89, 0.04, 5.69], [2.33, 3.96, 4.09], [0.77, 7.71, 7.77], [0.67, 0.34, 8.69], [3.59, 9.54, 1.63], [5.28, 2.43, 9.24], [1.88, 2.44, 10.47], [0.92, 6.44, 0.27], [3.66, 10.57, 4.03], [9.92, 0.56, 10.7], [2.97, 5.05, 9.76], [2.68, 1.71, 2.54], [9.08, 10.06, 8.05], [4.96, 4.51, 0.93]], "Ta": [[1.61, 8.14, 6.02], [9.62, 8.19, 7.93], [4.73, 5.64, 10.29], [8.86, 4.21, 1.86], [7.18, 9.66, 1.64], [9.86, 1.17, 1.82], [2.27, 3.16, 5.71], [4.34, 8.51, 7.17], [3.39, 1.84, 9.66], [6.99, 6.29, 8.19], [10.12, 5.45, 5.04], [9.73, 1.11, 8.81]], "Ti": [[6.16, 3.72, 4.12]], "Zr": [[0.81, 4.19, 10.58], [9.85, 4.15, 7.68], [5.06, 3.16, 7.28], [4.4, 0.59, 2.1], [1.67, 0.37, 3.72], [1.28, 6.27, 2.44], [6.58, 1.79, 10.7], [7.04, 10.35, 7.5], [1.95, 6.77, 9.16], [9.62, 7.12, 0.28], [3.61, 3.59, 2.32], [4.3, 8.45, 3.27], [7.31, 6.93, 3.17], [4.31, 5.93, 5.43], [8.93, 1.68, 5.07], [5.5, 0.71, 5.03], [1.0, 10.17, 10.43], [4.23, 8.93, 10.43], [10.02, 8.74, 3.99]]}}, "density": {"method": "The volume that VASP's r²SCAN+rVV10 gave after the learned potential's quench.", "known_error": "It was 4% from the measured density (root mean square) in 45 oxide glasses and dense films.", "g_per_cm3": 6.74}, "thermal_conductivity": {"method": "Calculated by the harmonic theory of Allen and Feldman, in r²SCAN+rVV10 without spin, by our plane-wave PAW DFT code. That relaxed the cell's atoms again at its volume, to 0.003 eV/Å, and found its force constants by perturbation theory, at 500 eV and Γ. They were interpolated to 4×4×4 wavevectors, with the long-ranged forces of the Born charges. A mode's diffusivity sums its couplings to the others by the heat flux, and we gave that sum's delta function a Gaussian's standard deviation of 1.1 meV, which is four spacings of the lower half of the modes. The modes have Bose–Einstein statistics, and the structure is frozen at every temperature. Anharmonicity, the long free paths of sound waves, any electrons' heat and a film's interfaces are left out.", "known_error": "It usually reads low, and it failed its check on films. For about 55 bulk oxide glasses at room temperature, it gave a median 0.8 of the measured value, and 0.65 to 1.1 for eight in ten. About a quarter of those were measured as diffusivities, which we multiplied by our own heat capacities. For 19 oxide and nitride films the median was 0.8 too, but that range was 0.5 to 1.6, and it predicted the changes between one laboratory's films no better than assuming none. In–Zn and In–Ga–Zn oxides read 0.45 to 0.75, and no oxide of Hf or Zr could be checked. Other temperatures are nearly unchecked, and the cold values can be much lower still, as Si₃N₄'s was at 100 K.", "at_300_k_w_per_m_k": 0.945, "along_x_y_and_z_at_300_k_w_per_m_k": [0.944, 0.942, 0.949], "by_temperature_w_per_m_k": {"100 K": 0.433, "150 K": 0.625, "200 K": 0.767, "250 K": 0.871, "300 K": 0.945, "400 K": 1.04, "500 K": 1.09, "600 K": 1.12}}, "dielectric_response": {"method": "Perturbation theory in r²SCAN+rVV10 by our DFT code, on a shifted 2×2×2 mesh, with the ions' part from the harmonic modes at Γ. One soft mode can dominate that part in a cell.", "known_error": "These weren't themselves checked against measurements. In 356 oxide cells both constants were a median 2% above those of a method in VASP, whose static constant erred by about 25% against measured oxides. That one was 1.6 to 1.8 times too high for five of nine films with much La or Zr, and only 0.4 to 0.6 of the four highest measured constants, those of Nb₂O₅, SrTa₂O₆, LaLuO₃ and a bismuth borate.", "electronic_dielectric_constant": 4.8, "static_dielectric_constant": 21.5, "mean_born_charges_e": {"O": -2.55, "Ta": 6.02, "Ti": 4.85, "Zr": 5.33}}, "run_times": ["r²SCAN+rVV10 relaxation, perturbation theory with a field and Allen–Feldman sums in our DFT code (102 atoms): 640 s on 16 vCPUs (AMD EPYC)."]}